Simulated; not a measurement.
{"material": "amorphous Zr₆₄Hf₃₆ oxide", "family": "amorphous high-κ oxides", "design": {"base": "Zr", "second": "Hf", "second_percent": 36, "third": null, "third_percent": 0, "fourth": null, "fourth_percent": 0, "nitrogen": 0}, "nominal_atomic_percent": {"Hf": 12.0, "O": 66.67, "Zr": 21.33}, "method": "One cell of this glass, which learned potentials quenched from the melt and DFT then relaxed. One cell's values scatter about the glass's. Springs kept the hot anions from pairing. So fast a quench leaves more disorder than a real glass has, and the composition may really crystallise or unmix. VASP then calculated the cells in r²SCAN+rVV10 at one k-point, without spin. A cell counts as relaxed if no force is over 0.15 eV/Å. A learned potential proposes how the ions follow a strain or a field, and directions in which it slides are pinned. That can leave one cell's modulus a fifth too high. The moduli are Voigt's averages, an upper bound. Neighbours are counted within 1.32 times the cation's usual distance to its three nearest anions, and their means are over the cations. The mean bond length averages each kind of bond's median. The formation energy is from the elements' crystals and molecules, whose runs had their own cutoff and k-meshes, with no correction. The electrons' responses are plain r²SCAN's. The spectrum is of independent electrons on a finer mesh, with the empty bands raised by HSE06's shift. Tauc's line is fitted where α is 30,000 to 200,000 per cm, and no gap is given where it ends well below the cells' lowest transitions. The index is at 633 nm, from ε∞ in a finite field, with that spectrum's dispersion.", "check_against_measurements": {"summary": "Against measurements on dense films and bulk glasses of oxides and oxynitrides, this method's mean error, and its root-mean-square error in a change, were: density 1% low and 5% (45 cases); Young's modulus 18% low and 21% (29 cases); index 1% high and 3% (34 cases); dielectric constant κ 3% low and 37% (76 cases); Tauc gap 13% low and 23% (31 cases, and 1 with no value). Over amorphous materials of all sorts, they were 1% high and 2% for 50 bond lengths, and 1% high and 13% for 53 coordination numbers. No formation energy or thermal conductivity was compared.", "properties": {"density": {"bar": "met", "least_change_taken_as_resolved": "12%"}, "Young's modulus": {"bar": "missed, with an error in a change of 21% (23% among films), against a bar of 11% and 64% for predicting no change", "least_change_taken_as_resolved": "26%"}, "refractive index": {"bar": "missed, with an error in a change of 4.1% among films, against a bar of 3.5% and 19% for predicting no change", "least_change_taken_as_resolved": "7%"}, "dielectric constant κ": {"bar": "missed, with an error in a change of 37% (45% among films), against a bar of 15% and 90% for predicting no change", "least_change_taken_as_resolved": "57%"}, "Tauc gap": {"bar": "missed, with an error in a change of 23%, against a bar of 9% and 39% for predicting no change", "least_change_taken_as_resolved": "26%"}, "mean bond length": {"bar": "missed, with an error in a change of 2.7% among films, against a bar of 2% and 22% for predicting no change", "least_change_taken_as_resolved": "4%"}, "mean coordination number": {"bar": "missed, with an error in a change of 13% (15% among films), against a bar of 10% and 69% for predicting no change", "least_change_taken_as_resolved": "17%"}}}, "known_limit": "In the comparison with measurements, five of nine films with much La or Zr had a calculated κ of 1.6 to 1.8 times the measured one, though two of LaLuO₃ had a third too little. So a rise in κ that comes from adding either may not be real.", "atoms_in_the_cell": {"Hf": 12, "O": 66, "Zr": 21}, "density_g_per_cm3": 6.907, "youngs_modulus_gpa": 126.659, "mean_coordination": 6.485, "mean_bond_length_angstrom": 2.12, "formation_energy_ev_per_atom": -3.679, "static_dielectric_constant": 20.593, "refractive_index": 2.148, "tauc_gap_ev": 5.21, "bulk_modulus_gpa": 104.807, "shear_modulus_gpa": 48.768, "electronic_dielectric_constant": 4.464, "hse06_gap_between_levels_at_gamma_ev": 4.936, "failures": [], "structure_from_the_learned_potential": {"cubic_cell_side_angstrom": 10.718, "positions_angstrom": {"Hf": [[8.04, 3.906, 7.199], [0.754, 3.964, 1.365], [7.856, 0.442, 3.788], [0.067, 6.789, 10.08], [0.31, 0.394, 6.064], [2.766, 8.119, 2.111], [10.16, 2.862, 4.299], [2.925, 3.427, 5.386], [5.835, 1.821, 5.848], [0.602, 0.52, 1.471], [2.781, 0.755, 3.818], [8.226, 4.331, 10.358]], "O": [[3.657, 5.158, 4.455], [4.064, 8.78, 0.468], [7.758, 5.916, 6.72], [5.768, 7.292, 5.69], [2.151, 10.174, 6.028], [0.901, 8.192, 8.708], [7.104, 0.26, 1.832], [8.415, 2.392, 3.236], [3.592, 7.023, 9.375], [6.882, 4.01, 8.877], [4.751, 2.801, 1.36], [8.218, 9.122, 4.067], [1.263, 1.858, 4.994], [7.333, 6.215, 10.432], [7.747, 4.521, 1.632], [9.817, 3.456, 6.389], [1.27, 1.343, 7.676], [7.107, 3.574, 5.482], [1.8, 5.187, 2.56], [4.803, 3.568, 6.088], [8.046, 8.563, 7.126], [7.348, 2.524, 0.194], [5.271, 0.642, 7.698], [9.405, 5.597, 8.707], [1.395, 7.812, 3.552], [2.663, 0.972, 1.783], [1.538, 9.513, 1.0], [10.592, 9.138, 5.613], [1.295, 5.426, 9.14], [9.507, 3.091, 9.09], [2.336, 3.941, 7.404], [9.402, 7.883, 1.723], [9.645, 0.292, 7.631], [3.318, 9.127, 7.94], [4.775, 5.128, 0.02], [3.89, 9.734, 3.001], [0.97, 2.142, 0.052], [4.665, 5.496, 7.653], [3.776, 1.351, 5.649], [9.141, 8.164, 9.812], [5.668, 4.306, 3.19], [0.315, 2.381, 2.503], [1.042, 4.277, 5.191], [7.298, 1.95, 7.511], [9.666, 6.985, 4.213], [7.223, 6.234, 3.834], [5.999, 1.477, 3.806], [10.077, 4.727, 3.219], [9.52, 0.98, 4.892], [1.023, 10.496, 3.452], [2.614, 0.242, 9.593], [6.016, 7.821, 8.833], [4.184, 6.702, 1.99], [2.594, 3.951, 0.488], [5.013, 0.707, 10.679], [2.935, 7.228, 6.128], [3.15, 2.778, 3.482], [10.056, 0.089, 10.55], [10.06, 5.196, 0.57], [1.634, 7.207, 0.502], [7.017, 0.099, 5.664], [4.206, 2.777, 9.16], [7.43, 10.704, 9.567], [6.585, 8.631, 0.938], [9.514, 10.446, 2.261], [0.415, 6.465, 6.358]], "Zr": [[6.66, 2.814, 2.179], [3.871, 4.566, 2.224], [5.322, 7.023, 0.012], [4.537, 7.416, 7.37], [3.242, 0.417, 7.585], [8.436, 9.604, 0.56], [3.428, 4.867, 9.131], [10.266, 8.942, 3.516], [8.679, 6.089, 2.471], [7.902, 7.074, 8.598], [5.635, 5.167, 5.042], [7.706, 10.515, 7.597], [0.776, 5.973, 4.23], [6.148, 1.953, 9.346], [2.463, 8.873, 9.891], [0.498, 4.73, 7.342], [7.786, 7.558, 5.312], [5.285, 10.153, 1.455], [3.274, 1.945, 0.129], [1.455, 8.268, 6.72], [10.565, 1.443, 9.146]]}}, "structure_relaxed_by_dft": {"cubic_cell_side_angstrom": 10.713, "positions_angstrom": {"Hf": [[8.037, 3.885, 7.197], [0.755, 3.957, 1.37], [7.863, 0.442, 3.776], [0.056, 6.787, 10.08], [0.306, 0.397, 6.057], [2.762, 8.114, 2.119], [10.154, 2.863, 4.296], [2.924, 3.425, 5.387], [5.831, 1.814, 5.835], [0.596, 0.522, 1.472], [2.781, 0.755, 3.816], [8.222, 4.333, 10.351]], "O": [[3.654, 5.159, 4.47], [4.056, 8.775, 0.481], [7.761, 5.9, 6.711], [5.77, 7.294, 5.686], [2.147, 10.175, 6.043], [0.899, 8.172, 8.715], [7.096, 0.277, 1.819], [8.418, 2.386, 3.221], [3.591, 7.015, 9.369], [6.876, 4.016, 8.871], [4.76, 2.792, 1.336], [8.215, 9.117, 4.056], [1.272, 1.861, 4.992], [7.328, 6.217, 10.428], [7.736, 4.515, 1.627], [9.812, 3.434, 6.38], [1.267, 1.366, 7.662], [7.108, 3.554, 5.476], [1.801, 5.171, 2.57], [4.804, 3.556, 6.089], [8.038, 8.559, 7.116], [7.363, 2.52, 0.182], [5.285, 0.617, 7.686], [9.408, 5.604, 8.716], [1.395, 7.802, 3.561], [2.662, 0.979, 1.781], [1.543, 9.513, 1.017], [10.581, 9.13, 5.61], [1.293, 5.412, 9.149], [9.5, 3.103, 9.065], [2.348, 3.955, 7.397], [9.412, 7.874, 1.709], [9.628, 0.306, 7.622], [3.319, 9.129, 7.952], [4.785, 5.122, 0.008], [3.877, 9.73, 3.01], [0.954, 2.152, 0.056], [4.674, 5.503, 7.63], [3.775, 1.346, 5.645], [9.128, 8.16, 9.801], [5.662, 4.289, 3.196], [0.331, 2.372, 2.511], [1.036, 4.268, 5.194], [7.288, 1.947, 7.519], [9.654, 6.973, 4.21], [7.211, 6.235, 3.822], [5.994, 1.47, 3.797], [10.069, 4.716, 3.212], [9.528, 0.973, 4.87], [1.022, 10.489, 3.459], [2.575, 0.251, 9.596], [6.015, 7.84, 8.834], [4.182, 6.694, 1.986], [2.594, 3.949, 0.491], [4.999, 0.696, 10.656], [2.934, 7.231, 6.13], [3.163, 2.777, 3.478], [10.064, 0.085, 10.542], [10.052, 5.19, 0.576], [1.635, 7.212, 0.5], [7.038, 0.116, 5.657], [4.189, 2.765, 9.136], [7.435, 10.7, 9.579], [6.575, 8.637, 0.949], [9.503, 10.443, 2.256], [0.416, 6.454, 6.364]], "Zr": [[6.661, 2.807, 2.172], [3.871, 4.56, 2.224], [5.324, 7.026, 0.019], [4.541, 7.423, 7.364], [3.243, 0.429, 7.594], [8.428, 9.609, 0.548], [3.428, 4.874, 9.123], [10.265, 8.936, 3.51], [8.668, 6.085, 2.456], [7.892, 7.071, 8.585], [5.635, 5.163, 5.047], [7.683, 10.505, 7.599], [0.773, 5.966, 4.235], [6.138, 1.963, 9.346], [2.459, 8.867, 9.895], [0.497, 4.715, 7.353], [7.793, 7.549, 5.305], [5.272, 10.162, 1.464], [3.261, 1.943, 0.123], [1.446, 8.264, 6.724], [10.563, 1.443, 9.132]]}}, "run_times": ["melt and quench on the learned potential PET-MAD-S 1.6 (with VASP's single points, to correct its pressure), 6 runs (99 to 102 atoms): 7,569 to 9,077 s each on 4 vCPUs (AMD EPYC).", "r²SCAN+rVV10 relaxation in VASP, 6 runs (99 to 102 atoms): 286 to 651 s each on 16 vCPUs (AMD EPYC, Intel Xeon).", "r²SCAN response to a field in VASP, 4 runs (99 to 102 atoms): 992 to 2,380 s each on 16 vCPUs (AMD EPYC, Intel Xeon).", "r²SCAN+rVV10 force constants in VASP, 4 runs (99 to 102 atoms): 413 to 962 s each on 16 vCPUs (AMD EPYC, Intel Xeon).", "r²SCAN+rVV10 elastic constants in VASP, 5 runs (99 to 102 atoms): 811 to 1,618 s each on 16 vCPUs (AMD EPYC, Intel Xeon).", "HSE06 levels in VASP, 4 runs (99 to 102 atoms): 252 to 355 s each on 16 vCPUs (AMD EPYC).", "r²SCAN optical spectrum in VASP, 4 runs (99 to 102 atoms): 704 to 1,139 s each on 16 vCPUs (AMD EPYC, Intel Xeon).", "r²SCAN+rVV10 elastic constants in VASP, with no result: 866 s on 16 vCPUs (Intel Xeon)."]}